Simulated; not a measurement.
{"formula": "HfTiMoAu", "space_group": "P4mm", "property": "plasma frequency and Fermi velocity", "method": {"name": "r²SCAN", "program": "The DFT code and BoltzTraP2 26.3.1", "known_error": "In our tests on 28 metals, its plasma frequencies missed the measured ones by 13% in the median and were mostly too high, most of all in the magnets Fe and FeSn, at 1.7 and 2.6 times the measured."}, "notes": ["BoltzTraP2 interpolated the bands from 256 irreducible k-points. The sums over the Fermi surface are at 300 K, without spin–orbit coupling. The plasma frequency is Drude's, unscreened. All electrons are taken to have one mean free path λ, which isn't calculated. Correlations that make electrons heavier are left out."], "structure": {"cell": {"a": 3.308, "c": 6.399}, "sites": [["Hf", "1a", 0, 0, 0], ["Ti", "1a", 0, 0, 0.4668], ["Mo", "1b", 0.5, 0.5, 0.2494], ["Au", "1b", 0.5, 0.5, 0.7271]], "relaxed_in": "r²SCAN", "starting_structure": "a calculated one from the Alexandria database"}, "values": {"plasma_frequency_eV": 4.54, "rms_fermi_velocity_1e5_m_per_s": 4.26, "resistivity_times_mean_free_path_1e-16_ohm_m2": 10.8, "lowest_plasma_frequency_eV": 4.28, "highest_plasma_frequency_eV": 4.66, "resistivity_times_mean_free_path_along_best_axis_1e-16_ohm_m2": 10.4, "resistivity_times_mean_free_path_along_worst_axis_1e-16_ohm_m2": 11.9}, "ground_state": {"method": "r²SCAN", "program": "dft", "energy_above_hull_meV_per_atom": 12, "magnetic_order": "none"}, "notes_on_the_results": {"notes": ["The plasma frequency is 4.66 eV in the ab plane and 4.28 along c, with a root mean square of 4.54. On their own k-mesh, these sums have 0.76 states per eV and atom at the Fermi level.", "The resistivity times λ is 10.4 × 10⁻¹⁶ Ω m² in the ab plane and 11.9 along c, with a harmonic mean of 10.8."]}, "run_times": {"this_property": ["r²SCAN single point with band energies, 3 runs (4 atoms, 600 k-points): from 25 s (bands at 108 k-points) to 41 s (bands at 320 k-points) on 4 vCPUs (AMD EPYC), summing to 94 s.", "BoltzTraP2, band interpolation and Boltzmann transport, 2 runs (4 atoms, 5 bands): 7 s (108 irreducible k-points) and 7 s (256 irreducible k-points) on 4 vCPUs (AMD EPYC).", "Together these used 7.2 vCPU-minutes."]}}